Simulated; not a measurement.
{"formula": "TaNi4Ir", "space_group": "F-43m", "property": "orbital make-up of the electronic states", "method": {"name": "r²SCAN, with Löwdin's projections of the states", "program": "our DFT code", "known_error": "In our tests on 61 crystals, our DFT code and VASP agreed within 0.05 eV on a centre and 1 point on a share nine times in ten, but another choice of orbitals often changes a share by 10 to 60% of itself, and typically moves a centre by 0.1 eV, or by 0.3 for an early metal's d and 0.7 for a metal's p."}, "notes": ["Our DFT code projects the states on free atoms' orbitals, made orthogonal by Löwdin's method, and our own script averages over energy, so counts and shares are approximate.", "A shell's centre is the mean energy of the middle 80% of its filled states, over all its element's atoms, and its marks are the means around their 10% and 90% points. Its count includes its share of the bonds, so a formally empty shell has one too.", "Energies are from the Fermi level, and states are counted down to −12 eV, or −17 for Ta 5d. A shell may have gaps between its marks, so its centre is a mean and needn't be a level. Weight in a distant band can pull a mark far out, and the centre too.", "Densities of states are of both spins, and are converged to about 5%, except beside narrow peaks and in dips. Those at the Fermi level are averaged over about 0.1 eV, so beside a steep edge they take in its tail.", "The rest of the states lies in shells that aren't named, such as most elements' outer s, or in no orbital, as between the atoms. Most metals' empty p shells aren't projected on, so their neighbours' counts and shares take in part of that weight.", "These states are calculated without spin–orbit coupling, which would split Ir 5d and Ta 5d."], "caution": "The crystal's structure or ground state is in some doubt; see the notes after the results.", "values": {"filled_shells": {"Ta 5d": {"electrons_per_atom": 4.1, "centre_eV": -3.2, "lower_mark_eV": -5.8, "upper_mark_eV": -0.8}, "Ni 3d": {"electrons_per_atom": 8.8, "centre_eV": -2.33, "lower_mark_eV": -4.4, "upper_mark_eV": -0.7}, "Ir 5d": {"electrons_per_atom": 8.0, "centre_eV": -3.18, "lower_mark_eV": -5.4, "upper_mark_eV": -0.7}}, "states_at_the_fermi_level_per_eV_per_atom": 0.62, "mean_states_per_eV_per_atom_in_ranges_from_the_fermi_level": {"−1.5 to 0 eV": 1.76, "−0.3 to 0 eV": 0.65, "0 to 0.3 eV": 0.71, "0 to 1.5 eV": 0.61}, "shares_at_the_fermi_level_percent": {"Ni 3d": 59, "Ir 5d": 20, "Ta 5d": 13, "the rest": 8}, "states_at_the_fermi_level_per_eV_per_atom_of_its_element": {"Ta 5d": 0.49, "Ni 3d": 0.54, "Ir 5d": 0.73}}, "structure": {"cell": {"a": 6.597}, "sites": [["Ta", "4a", 0, 0, 0], ["Ni", "16e", 0.624, 0.624, 0.624], ["Ir", "4c", 0.25, 0.25, 0.25]], "relaxed_in": "r²SCAN", "starting_structure": "a calculated one from the Alexandria database"}, "ground_state": {"method": "r²SCAN", "program": "our DFT code", "energy_above_hull_meV_per_atom": 13, "magnetic_order": "ferromagnetic"}, "notes_on_the_results": {"notes": ["Within 1.5 eV of the Fermi level the density of states, per eV and atom and averaged over about 0.1 eV, is highest (2.43) at −0.90 eV. It stays above half of that from −1.98 to −0.38 eV, which reaches beyond those 1.5 eV. Within 1.5 eV of the Fermi level it is lowest (0.49) at +0.75 eV.", "The remaining notes are on the crystal's structure and ground state.", "DFT often gives a metal weak moments that the real one lacks, so this one's may not be real."]}, "run_times": {"this_property": ["Our DFT code, r²SCAN single point with density of states (6 atoms, 9×9×9 k-mesh, 17×17×17 k-mesh for the density of states, spin-polarised): 61 s on 4 vCPUs (AMD EPYC)."]}}